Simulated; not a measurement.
{"formula": "BaCaGeO4", "space_group": "P2_1/m", "property": "spin–orbit splittings at the band edges", "method": {"name": "r²SCAN with spin–orbit coupling", "program": "dft", "known_error": "In our tests on 11 semiconductors with no atom heavier than tellurium, r²SCAN's split-off energies were typically 5% under the measured ones (in Carrier and Wei, arXiv:cond-mat/0403409), while its gaps are usually too narrow, and its spin splittings have had only one test against measurement (Sakano et al., arXiv:1205.3005)."}, "notes": ["The bands, and so the gap, were made self-consistent with spin–orbit coupling, with no atom moved.", "The crystal has an inversion, which with time reversal keeps every level twofold, so no band's spins are split.", "The remaining notes are on the crystal's structure and ground state.", "The gap in r²SCAN is typically 20 to 30% too narrow, by our tests."], "structure": {"cell": {"a": 5.714, "b": 5.837, "c": 7.109, "beta": 108.07}, "sites": [["Ba", "2e", 0.2133, 0.25, 0.4312], ["Ca", "2e", 0.3042, 0.25, 0.9625], ["Ge", "2e", 0.7536, 0.25, 0.8271], ["O", "2e", 0.9375, 0.25, 0.6685], ["O", "2e", 0.9496, 0.25, 0.0695], ["O", "4f", 0.456, 0.5179, 0.2171]], "relaxed_in": "r²SCAN", "starting_structure": "a calculated one from the Alexandria database"}, "values": {"r²SCAN_gap_without_the_coupling_eV": 4.48, "r²SCAN_gap_with_the_coupling_eV": 4.48, "valence_top_at": "Γ", "conduction_bottom_at": "Γ", "valence_spin_splitting_meV": 0, "valence_spin_splitting_coefficient_α_eV_Å": 0, "conduction_spin_splitting_meV": 0, "conduction_spin_splitting_coefficient_α_eV_Å": 0}, "ground_state": {"method": "r²SCAN", "program": "dft", "energy_above_hull_meV_per_atom": 64, "magnetic_order": "none"}, "notes_on_the_results": {"notes": ["Without the coupling, neither edge is a threefold level that lies clear of the other bands, so no split-off energy is given."]}, "run_times": {"this_property": ["r²SCAN+SOC single point with band energies (14 atoms, 48 k-points, with a search for the band edges over many further k-points): 16 s on 16 vCPUs (AMD EPYC)."]}}